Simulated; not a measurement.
{"formula": "C14H18Br2I2N2", "space_group": "P-1", "property": "refractive index and optical absorption", "method": {"name": "r²SCAN+rVV10 by independent particles, moved to HSE06's gap, without excitons, local fields, phonons or spin–orbit coupling", "program": "dft", "known_error": "In our tests on three crystals of molecules or rare-gas atoms the refractive index was 6 to 9% too high, partly because their relaxed cells are denser than the measured ones."}, "notes": ["Local fields, which are strong in a molecule or a molecular ion, would lower the index most along its bonds, and can halve the birefringence. If p, d or f levels of I form a band edge, spin–orbit coupling mixes them, which can brighten a weak or forbidden transition, though not one that parity forbids.", "The onsets rest on HSE06's gap, which is too narrow in such crystals, and leave out excitons, which lower a real edge and so take back much of that error, or reverse it. In our two tests, that gap lay 0.3 and 0.4 eV above the measured edge of absorption.", "Coordinates of k are in the reciprocal axes of the conventional cell.", "The remaining notes are on the crystal's structure and ground state.", "In a crystal of molecules, the gap in r²SCAN+rVV10 was typically 35 to 45% narrower than by G₀W₀ in our tests.", "With spin–orbit coupling a gap in r²SCAN+rVV10 is usually too narrow, so it needn't be nearer the real one than the gap without."], "caution": "Some of these results are doubtful; see the notes after them.", "structure": {"cell": {"a": 7.444, "b": 8.185, "c": 8.649, "alpha": 99.4, "beta": 102.04, "gamma": 114.75}, "sites": [["C", "2i", 0.1278, 0.7127, 0.1642], ["C", "2i", 0.1781, 0.3334, 0.3461], ["C", "2i", 0.1703, 0.8715, 0.3028], ["C", "2i", 0.1978, 0.1717, 0.3896], ["C", "2i", 0.238, 0.8732, 0.4657], ["C", "2i", 0.2692, 0.1784, 0.5535], ["C", "2i", 0.2869, 0.0272, 0.5924], ["H", "2i", 0.035, 0.3576, 0.9122], ["H", "2i", 0.017, 0.2944, 0.2809], ["H", "2i", 0.162, 0.6105, 0.212], ["H", "2i", 0.2227, 0.7622, 0.0842], ["H", "2i", 0.2325, 0.4462, 0.4583], ["H", "2i", 0.2708, 0.3837, 0.265], ["H", "2i", 0.2546, 0.7543, 0.4914], ["H", "2i", 0.3079, 0.3025, 0.6482], ["H", "2i", 0.3399, 0.03, 0.7202], ["N", "2i", 0.1473, 0.0184, 0.2686], ["I", "1a", 0, 0, 0], ["I", "1e", 0.5, 0.5, 0], ["Br", "2i", 0.3702, 0.6833, 0.8054]], "relaxed_in": "r²SCAN+rVV10", "starting_structure": "a measured one from the Crystallography Open Database"}, "values": {"refractive_index_at_long_wavelengths": 1.9, "electronic_permittivity": 3.6, "refractive_index_at_589_nm": 1.97, "refractive_index_at_589_nm_by_polarisation": {"at 30° from a": 1.62, "at 46° from b": 1.9, "at 43° from c": 2.34}, "birefringence_at_long_wavelengths": 0.605, "birefringence_at_589_nm": 0.717, "abbe_number": 16, "onset_of_direct_absorption_at_1_per_μm_eV": 4.01, "onset_above_band_gap_eV": 0.51, "onset_of_direct_absorption_at_10_per_μm_eV": 4.27, "direct_absorption_at_589_nm_per_μm": 0, "efficiency_of_an_ideal_solar_cell_0.5_μm_thick_by_direct_absorption_percent": 0.2}, "ground_state": {"method": "r²SCAN+rVV10", "program": "dft", "energy_above_hull_meV_per_atom": 171, "magnetic_order": "none"}, "notes_on_the_results": {"notes": ["Every transition is moved up by 0.79 eV, which makes the least direct gap 3.52 eV, as in HSE06. That is also its band gap, to within 0.02 eV.", "The transition across r²SCAN+rVV10's least direct gap, at the zone-boundary point k = (0, 0, 0.5), is forbidden or nearly so: its Kane energy 2|p|²/m is under 0.01 eV. The first transition at that point whose mean Kane energy is 1 eV or more lies 0.93 eV higher.", "Direct absorption that is under 1 per μm, but can still matter in a thick piece, begins at the least direct gap of 3.52 eV.", "The polarisations' onsets lie close together: their spread, from where one reaches 1 per μm to where all do, is 0.05 eV.", "Up to 11 eV, the mean ε₂, smoothed by 0.1 eV, has peaks of 11 at 4.6 eV, 5.8 at 6.0 eV, 1.7 at 7.6 eV and 3.2 at 9.4 eV.", "Spin–orbit coupling, which is left out, narrows the least direct gap by 0.18 eV, and may move the onsets by as much."]}, "run_times": {"this_property": ["HSE06 single point with band energies (38 atoms, 3×3×3 k-mesh, bands at 9 k-points): 50 s on 32 vCPUs (AMD EPYC).", "r²SCAN+rVV10 single point with independent-particle optics (38 atoms, 48 k-points, 168 bands, k·p interpolation between the k-points): 27 s on 16 vCPUs (AMD EPYC).", "r²SCAN+rVV10 single point with independent-particle optics (38 atoms, 48 k-points, 1 k-point for the optics, 57 empty bands): 15 s on 16 vCPUs (AMD EPYC).", "Together these used 38 vCPU-minutes."]}}